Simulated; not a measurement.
{"formula": "Sb2Te", "space_group": "P-3m1", "property": "a calculation that gave no result", "of": {"calculation": "a search for hops corrected by DFT", "settings": {"ion": "Sb", "by": "interstitial", "directions": 1}}, "method": {"name": "a search for hops corrected by DFT, for the crystal as relaxed in r²SCAN+rVV10", "program": "UPET 0.3.1, and the DFT code"}, "caution": "The crystal's structure or ground state is in some doubt; see the notes after the results.", "structure": {"cell": {"a": 4.31, "c": 17.787}, "sites": [["Sb", "2c", 0, 0, 0.3489], ["Sb", "2d", "1/3", "2/3", 0.11], ["Sb", "2d", "1/3", "2/3", 0.4343], ["Te", "1a", 0, 0, 0], ["Te", "2d", "1/3", "2/3", 0.7948]], "relaxed_in": "r²SCAN+rVV10", "starting_structure": "a calculated one from the Materials Project"}, "ground_state": {"method": "r²SCAN+rVV10", "program": "dft", "energy_above_hull_meV_per_atom": 6, "magnetic_order": "none"}, "notes_on_the_results": {"notes": ["No barrier is given for interstitial Sb, since DFT moves the atoms at the two ends of one hop by over a third of its length in all, so one end may have slid into the other. The search ran in the learned potential PET-MAD, in a supercell of 81 atoms that repeats every 12.9 Å, with the crystal's lattice held. The interstitial is neutral, since the crystal is a metal. As the potential relaxes it, without DFT, the interstitial can rest in several forms. Form A is at (0.13, 0.57, 0.25), with 1 Te at 2.75 Å and 3 Sb at 2.90 to 3.04 Å. Form B, which is 0.04 eV higher, is at (0.31, 0.16, 0.21), with 1 Te at 2.70 Å and 3 Sb at 2.91 to 3.07 Å (1 atom of Te has moved 1.5 Å). Form C, which is 0.09 eV higher, is at (0.33, 0.67, 0.27), with 3 Te at 3.01 Å and 5 Sb at 3.03 to 3.35 Å. Form D, which is 0.10 eV higher, is at (0.26, 0.52, 0.31), with 3 Te at 3.09 to 3.61 Å and 4 Sb at 2.80 to 3.12 Å. In r²SCAN+rVV10, with the potential's correction for the cell's size, form B is the lowest, and form A is 0.05 eV higher, form D is 0.15 eV higher and form C is 0.21 eV higher. Energies are counted from the interstitial's lowest form, and the potential's values, with the same correction for the cell's size, are in brackets. Those, and the lengths of the hops, come from structures that the potential relaxed and DFT didn't. The interstitial's hop calculated in r²SCAN+rVV10 is one from form B to form A, of 1.71 Å, with its saddle at 0.38 eV (0.41). The potential's own energies, on structures that it relaxed and DFT didn't, give 0.41 eV. Taken as they stand, DFT's give a path in the ab plane at 0.38 eV, which includes 0.00 eV for the cell's size, from structures that the potential relaxed and DFT didn't. That figure fails a check, so it may be far off, and doesn't count as a value. The path also needs 1 other kind of hop, with a lower saddle, which only the potential calculated. In the supercell the potential has 0.40 eV for the saddle that limits its own easiest path, and on the same structures, with no atom moved, a second potential, PET-OMat, has 0.33 eV.", "The remaining notes are on the crystal's structure and ground state.", "The ground state's bands, in r²SCAN+rVV10, touch or overlap only slightly, and that functional can close a real gap."]}, "run_times": {"this_calculation": ["The learned potential PET-MAD, relaxations and nudged elastic bands for an interstitial's hops (82 atoms, at least 4 paths, minima and saddles relaxed again with 244 atoms): 17 min on 16 vCPUs (AMD EPYC).", "The learned potential PET-MAD, finite-difference Hessian to precondition DFT's steps, 5 runs (82 atoms): 79 to 86 s each on 4 vCPUs (AMD EPYC), summing to 6.8 min.", "r²SCAN+rVV10 single point, 14 runs (82 atoms, 36 k-points): 77 s to 5.8 min each on 16 vCPUs, summing to 39 min.", "Together these used 16 vCPU-hours."]}}